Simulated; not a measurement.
{"formula": "Ga2Si2O7", "space_group": "C2/m", "property": "electric field gradients and quadrupole couplings", "method": {"name": "r²SCAN", "program": "dft", "known_error": "In our tests on 74 crystals, 83 quadrupole couplings of various elements lay typically 10% from the measured ones, and within 25% four times in five, though small ones can be far off."}, "notes": ["The gradients are for atoms at rest. Vzz is the tensor's principal value of largest size. A coupling is the size of eQVzz/h, for the isotope's tabulated quadrupole moment Q (Stone, IAEA, INDC(NDS)-0833, 2021). A site's number counts its element's sites in the structure's order.", "The remaining notes are on the crystal's structure and ground state.", "The gap in r²SCAN is typically 20 to 30% too narrow, by our tests."], "values": {"sites": {"Ga": {"Vzz_1e21_V_per_m2": 8.56, "asymmetry": 0.13, "Vzz_axis": "at 83° to its shortest bond (to O)", "isotope": "69Ga", "quadrupole_coupling_size_MHz": 35.4, "highest_NQR_line_MHz": 17.8}, "Si": {"Vzz_1e21_V_per_m2": 2.07, "asymmetry": 0.19}, "O1": {"Vzz_1e21_V_per_m2": 9.05, "asymmetry": 0.14, "isotope": "17O", "quadrupole_coupling_size_MHz": 5.6, "highest_NQR_line_MHz": 1.67}, "O2": {"Vzz_1e21_V_per_m2": -8.27, "asymmetry": 0.38, "isotope": "17O", "quadrupole_coupling_size_MHz": 5.12, "highest_NQR_line_MHz": 1.5}, "O3": {"Vzz_1e21_V_per_m2": -7.28, "asymmetry": 0.77, "isotope": "17O", "quadrupole_coupling_size_MHz": 4.5, "highest_NQR_line_MHz": 1.24}}}, "structure": {"cell": {"a": 6.279, "b": 8.074, "c": 4.669, "beta": 105.13}, "sites": [["Ga", "4g", 0, 0.3111, 0], ["Si", "4i", 0.2248, 0, 0.4043], ["O", "2c", 0, 0, 0.5], ["O", "4i", 0.4077, 0, 0.7284], ["O", "8j", 0.2305, 0.1667, 0.2092]], "relaxed_in": "r²SCAN", "starting_structure": "a calculated one from the Alexandria database"}, "ground_state": {"method": "r²SCAN", "program": "dft", "energy_above_hull_meV_per_atom": 60, "magnetic_order": "none"}, "notes_on_the_results": {"notes": ["By Löwdin's projections, Ga's p orbital along the axis of Vzz holds 0.37 electrons, and the two across it 0.41 each on average. These counts move charge from anions to cations, so they compare only between sites with like neighbours, and to about 0.03 electron. In our tests an imbalance of under 0.2 electron followed the gradient poorly.", "The remaining notes are on the crystal's structure and ground state.", "Another structure of this formula, one from Alexandria in space group P2_1/c, lies 28 meV per atom below the crystal."]}, "run_times": {"this_property": ["r²SCAN single point with electric field gradients (11 atoms, 360 k-points): 10 s on 4 vCPUs (AMD EPYC).", "r²SCAN single point (11 atoms, 360 k-points): 15 s on 4 vCPUs (AMD EPYC).", "Together these used 1.7 vCPU-minutes."]}}